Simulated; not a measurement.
{"formula": "Ta2Co2Au", "space_group": "P4/mbm", "property": "Mössbauer parameters", "of": {"nucleus": "197Au"}, "method": {"name": "r²SCAN", "program": "dft", "known_error": "Those of linear gold(I) were 11 to 38% too small, and those of square-planar gold(III) up to 1.9 mm/s off, most of all where the measured one is near zero. These runs use the DFT code's usual PAW data, as the ground state did."}, "notes": ["The hyperfine field rests on the calculated magnetic order, leaves out its orbital and dipolar parts, which can be as large, and isn't given as a value. It has hardly been tested at this nucleus, and may be several times off.", "Spin–orbit coupling is left out, which can move the gradients at and beside Ta and Au. In our tests it moved some heavy elements' by next to nothing, and Bi's in Bi₂Se₃ by over half.", "The gradients are those of the magnetic state, whose order, uneven filling of the orbitals or slight distortion can give a site a gradient or an asymmetry that the structure's symmetry forbids.", "The line was fitted to shifts from −1.47 to +2.45 mm/s, so one outside that range may be further off.", "The remaining notes are on the crystal's structure and ground state.", "r²SCAN puts the magnetic metals Cr, Fe and Co too low in energy beside many of their compounds, so one that has been made can seem unstable, most of all where that element is among its competing phases.", "r²SCAN can give a metal moments that are too large, or that the real one lacks, and can choose the wrong order."], "structure": {"cell": {"a": 6.954, "c": 3.022}, "sites": [["Ta", "4g", 0.1667, 0.6667, 0], ["Co", "4h", 0.3697, 0.8697, 0.5], ["Au", "2b", 0, 0, 0.5]], "relaxed_in": "r²SCAN", "starting_structure": "a calculated one from the Open Quantum Materials Database"}, "values": {"sites": {"Au": {"isomer_shift_mm_per_s": null, "quadrupole_splitting_mm_per_s": 2.45, "Vzz_1e21_V_per_m2": 23.1, "asymmetry": 0, "Vzz_axis": "along c (towards a neighbouring Au)", "contact_hyperfine_field_T": null}}}, "ground_state": {"method": "r²SCAN", "program": "dft", "energy_above_hull_meV_per_atom": 31, "magnetic_order": "antiferromagnetic"}, "notes_on_the_results": {"notes": ["The parameters are for atoms at rest. Velocities are for the γ ray of 77.3 keV. The splitting has the sign of eQVzz, for the ground level's tabulated quadrupole moment Q of +547 mb (Stone, IAEA, INDC(NDS)-0833, 2021).", "At Au the isomer shift comes out as +2.96 mm/s.", "At Au the calculation gives a contact hyperfine field of zero.", "By Löwdin's projections in the DFT code, Au's d orbitals hold 9.52 electrons, and dxy + dx²−y² − (dxz + dyz)/2 − dz² is −0.06, with z along the axis of Vzz. These counts move charge from anions to cations, so they compare only between sites with like neighbours, and to about 0.03 electron. A positive imbalance makes Vzz more positive, but uneven p orbitals, which aren't counted, often outweigh it.", "The isomer shift is against a source in Pt, from the density at the nucleus by a straight line that is fitted to the measured shifts of 12 sites. It misses those by nearly a fifth of their range, so the shift isn't given as a value."]}, "run_times": {"this_property": ["r²SCAN single point with electric field gradients (10 atoms, 2,592 k-points, spin-polarised): 3.8 min on 16 vCPUs (Intel Xeon).", "r²SCAN single point with electric field gradients on a coarser k-mesh as a check (10 atoms, 1,274 k-points, spin-polarised): 5.2 min on 4 vCPUs (Intel Xeon).", "r²SCAN single point (10 atoms, 550 k-points, spin-polarised): 44 s on 16 vCPUs (AMD EPYC).", "Together these used 93 vCPU-minutes."]}}